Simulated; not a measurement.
{"formula": "Sr2GeSe4", "space_group": "Ama2", "property": "point defect", "of": {"defect": "Sb on Ge's site"}, "method": {"name": "HSE06 supercell at one k-point, with the atoms held where r²SCAN+rVV10 left them after a search in PBEsol, and corrected for its size", "program": "VASP 6.6.1, with our DFT code for the band gap and the permittivities, and pydefect 0.10.1 for the correction", "known_error": "Twenty donors' levels were 0.13 eV from measured ones on average, but the eight deeper than 0.1 eV were 0.3 off and the worst 1.2."}, "notes": ["Charges from +1 to −1 were calculated, in a supercell of 56 atoms whose images lie 12.7 Å apart. There, at one mean-value k-point, away from Γ, VASP relaxed eleven defect structures with PBEsol, and then, with r²SCAN+rVV10, the best at each charge that the defect held. A relaxation stops, often at its first step in the second functional, once it is predicted to gain under 4 meV more in the first or 8 meV in the second, and that gain is counted. One that runs out of steps may have up to 50 meV left. The size correction (after Kumagai and Oba) uses a static permittivity of 10.8 to 11.2 by axis.", "Only the nearest neighbours are listed, so longer bonds may be left out.", "The remaining notes are on the crystal's structure and ground state.", "The gap in r²SCAN+rVV10 is typically 20 to 30% too narrow, by our tests."], "caution": "Some of these results are doubtful; see the notes after them.", "values": {"host_band_gap_eV": 2.7, "stable_charges": [1, 0, -1], "transition_levels": [{"charges": "+1/0", "above_valence_band_eV": 1.84, "below_conduction_band_eV": 0.87}, {"charges": "0/-1", "above_valence_band_eV": 2.04, "below_conduction_band_eV": 0.66}]}, "structure": {"cell": {"a": 10.277, "b": 10.537, "c": 7.426}, "sites": [["Sr", "4a", 0, 0, 0], ["Sr", "4b", 0.25, 0.1921, 0.4456], ["Ge", "4b", 0.25, 0.2749, 0.9635], ["Se", "4b", 0.25, 0.0763, 0.8119], ["Se", "4b", 0.25, 0.4312, 0.7342], ["Se", "8c", 0.0605, 0.2828, 0.1435]], "relaxed_in": "r²SCAN+rVV10", "starting_structure": "a measured one from the Crystallography Open Database"}, "ground_state": {"method": "r²SCAN+rVV10", "program": "our DFT code", "energy_above_hull_meV_per_atom": 0, "magnetic_order": "none"}, "notes_on_the_results": {"notes": ["VASP then ran HSE06 on three of the defect's structures and on the perfect cell, with the atoms held. Those are the states that were stable in r²SCAN or might become so, and the hybrid hasn't tested any other charge. The valence-band top is the perfect cell's highest level, moved by r²SCAN's step from its k-point to the true top, and the gap of 2.7 eV is HSE06's by our DFT code.", "As the Fermi level rises through the gap, the defect's charge goes from +1 to 0, then −1. (+1/0) lies 1.84 eV above the valence-band top and 0.87 eV below the conduction-band bottom. (0/−1) lies 2.04 eV above the valence-band top and 0.66 eV below the conduction-band bottom.", "Counting from the valence-band top, the study from r²SCAN+rVV10's energies, in the same gap, has (+1/0) at 1.70 eV; (0/−1) at 1.95 eV.", "At a charge of +1, it has 4 Se at 2.50 to 2.53 Å, where Ge had 4 Se at 2.37 Å. At a charge of 0, with one unpaired electron and 78% of the atoms' spin on three Se and one Sb, it has 4 Se at 2.60 to 2.63 Å, where Ge had 4 Se at 2.37 Å. At a charge of −1, it has 4 Se at 2.72 to 2.75 Å, where Ge had 4 Se at 2.37 Å.", "The charge 0 is stable by only 0.10 eV, which is within this method's error, so it may not be stable at all. HSE06 often makes so wide a gap too narrow, by a few tenths of an eV or, in the widest, by over 2 eV, so levels may lie further from one edge or both than is given, and one just inside the true gap may be missed."]}, "run_times": {"this_property": ["Our DFT code, r²SCAN single point, 2 runs (14 atoms): 21 s (32 k-points) and 46 s (96 k-points) on 4 vCPUs (Intel Xeon Platinum 8488C).", "Our DFT code, r²SCAN single point with band energies (14 atoms, 32 k-points, bands at 54 k-points): 19 s on 16 vCPUs (AMD EPYC).", "Our DFT code, r²SCAN single point with band energies, 2 runs (14 atoms): 19 s (32 k-points, bands at 8 k-points) and 31 s (63 k-points, bands at 4 k-points) on 4 vCPUs (AMD EPYC).", "Our DFT code, HSE06 single point with band energies (14 atoms, 32 k-points, bands at 1 k-point): 2.8 min on 16 vCPUs (AMD EPYC).", "Our DFT code, r²SCAN DFPT Γ-point phonons, permittivity and Born charges with their ground state (14 atoms, 48 k-points, further k-points of its own for the field's response): 1.7 min on 16 vCPUs (AMD EPYC).", "pydefect, finite-size charge corrections, 12 runs: 2 to 3 s each on 4 vCPUs, summing to 25 s.", "Its runs, timed or not, include those on the perfect crystal, and the semilocal search for the defect's structures."]}}